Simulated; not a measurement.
{"formula": "BiSe2", "space_group": "P1", "property": "orbital make-up of the electronic states", "method": {"name": "r²SCAN+rVV10, with Löwdin's projections of the states", "program": "our DFT code", "known_error": "In our tests on 61 crystals, our DFT code and VASP agreed within 0.05 eV on a centre and 1 point on a share nine times in ten, but another choice of orbitals often changes a share by 10 to 60% of itself, and typically moves a centre by 0.1 eV, or by 0.3 for an early metal's d and 0.7 for a metal's p."}, "notes": ["Our DFT code projects the states on free atoms' orbitals, made orthogonal by Löwdin's method, and our own script averages over energy, so counts and shares are approximate.", "A shell's centre is the mean energy of the middle 80% of its filled states, over all its element's atoms, and its marks are the means around their 10% and 90% points. Its count includes its share of the bonds, so a formally empty shell has one too.", "Energies are from the valence-band top, and states are counted down to −17 eV. A shell may have gaps between its marks, so its centre is a mean and needn't be a level. Weight in a distant band can pull a mark far out, and the centre too.", "The shares of the highest filled and the lowest empty state are means over any states that are degenerate with them. Those within 0.3 eV can differ, since a flatter band nearby can outweigh that state.", "The rest of the states lies in shells that aren't named, such as most elements' outer s, or in no orbital, as between the atoms.", "These states are calculated without spin–orbit coupling, which would split Bi 6p and Se 4p, and could mix or swap the make-up of the band edges.", "The remaining notes are on the crystal's structure and ground state.", "Without spin–orbit coupling, the gap in r²SCAN+rVV10 of a compound of Pb, Bi or Po can be far wider than the real one, as it is in PbTe and Bi₂Te₃.", "With spin–orbit coupling a gap in r²SCAN+rVV10 is usually too narrow, so it needn't be nearer the real one than the gap without."], "caution": "The crystal's structure or ground state is in some doubt; see the notes after the results.", "values": {"filled_shells": {"Bi 6s": {"electrons_per_atom": 1.9, "centre_eV": -10.47, "lower_mark_eV": -13.5, "upper_mark_eV": -4.4}, "Bi 6p": {"electrons_per_atom": 2.3, "centre_eV": null, "lower_mark_eV": null, "upper_mark_eV": -1.5}, "Se 4p": {"electrons_per_atom": 4.4, "centre_eV": -2.41, "lower_mark_eV": -5.6, "upper_mark_eV": -0.5}}, "shares_within_0.3_eV_of_the_valence_band_top_percent": {"Se 4p": 89, "Bi 6s": 6, "Bi 6p": 3, "the rest": 2}, "shares_within_0.3_eV_of_the_conduction_band_bottom_percent": {"Bi 6p": 54, "Se 4p": 29, "Bi 6s": 1, "the rest": 15}, "shares_of_the_highest_filled_state_percent": {"Se 4p": 86, "Bi 6s": 11, "Bi 6p": 2, "the rest": 2}, "shares_of_the_lowest_empty_state_percent": {"Bi 6p": 60, "Se 4p": 21, "Bi 6s": 1, "the rest": 18}}, "structure": {"cell": {"a": 4.104, "b": 5.724, "c": 8.148, "alpha": 107.3, "beta": 90.48, "gamma": 89.92}, "sites": [["Bi", "1a", 0, 0, 0], ["Bi", "1a", 0.0078, 0.274, 0.5758], ["Se", "1a", 0.0612, 0.4965, 0.9145], ["Se", "1a", 0.5008, 0.9578, 0.6961], ["Se", "1a", 0.5038, 0.0323, 0.2367], ["Se", "1a", 0.5047, 0.5655, 0.4781]], "relaxed_in": "r²SCAN+rVV10", "starting_structure": "a calculated one from the Alexandria database"}, "ground_state": {"method": "r²SCAN+rVV10", "program": "our DFT code", "energy_above_hull_meV_per_atom": 104, "magnetic_order": "none"}, "notes_on_the_results": {"notes": ["Part of Bi 6p lies far down, among the s bands, which pull its lower mark down to −10.8 eV, and can pull its centre too, which comes out at −3.84 eV, so neither is given as a value.", "The remaining notes are on the crystal's structure and ground state.", "Another structure of this formula, one from the Materials Project in space group C2/m, lies 88 meV per atom below the crystal."]}, "run_times": {"this_property": ["Our DFT code, r²SCAN+rVV10 single point with density of states (6 atoms, 120 k-points, 980-point k-mesh for the density of states): 51 s on 16 vCPUs (AMD EPYC)."]}}